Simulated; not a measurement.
{"formula": "CsGd2CuS4", "space_group": "Cmcm", "property": "orbital make-up of the electronic states", "method": {"name": "r²SCAN+rVV10, with Löwdin's projections of the states", "program": "our DFT code", "known_error": "In our tests on 61 crystals, our DFT code and VASP agreed within 0.05 eV on a centre and 1 point on a share nine times in ten, but another choice of orbitals often changes a share by 10 to 60% of itself, and typically moves a centre by 0.1 eV, or by 0.3 for an early metal's d and 0.7 for a metal's p."}, "notes": ["Our DFT code projects the states on free atoms' orbitals, made orthogonal by Löwdin's method, and our own script averages over energy, so counts and shares are approximate.", "A shell's centre is the mean energy of the middle 80% of its filled states, over all its element's atoms, and its marks are the means around their 10% and 90% points. Its count includes its share of the bonds, so a formally empty shell has one too.", "r²SCAN puts Gd's filled 4f states about 3 eV too high, and its empty ones too low.", "Energies are from the valence-band top, and states are counted down to −12 eV, or −17 for Cs 5p, Gd 5d and S 3p. A shell may have gaps between its marks, so its centre is a mean and needn't be a level. Weight in a distant band can pull a mark far out, and the centre too.", "The shares of the highest filled and the lowest empty state are means over any states that are degenerate with them. Those within 0.3 eV can differ, since a flatter band nearby can outweigh that state.", "The rest of the states lies in shells that aren't named, such as most elements' outer s, or in no orbital, as between the atoms. Most metals' empty p shells aren't projected on, so their neighbours' counts and shares take in part of that weight.", "The empty d shell of Cs isn't projected on, so the other atoms' shares take in part of that weight.", "The d shell of Gd is wide enough to take in part of the neighbours' states, so its weight in the filled states can be too high.", "These states are calculated without spin–orbit coupling, which would split Cs 5p and Gd 4f.", "The remaining notes are on the crystal's structure and ground state.", "The gap in r²SCAN+rVV10 is typically 20 to 30% too narrow, by our tests.", "r²SCAN+rVV10 can choose the wrong magnetic order, or give one to a crystal that really has none."], "values": {"filled_shells": {"Cs 5p": {"electrons_per_atom": 6.0, "centre_eV": -8.04, "lower_mark_eV": -8.4, "upper_mark_eV": -6.9}, "Gd 5d": {"electrons_per_atom": 1.8, "centre_eV": null, "lower_mark_eV": null, "upper_mark_eV": -1.5}, "Gd 4f": {"electrons_per_atom": 7.1, "centre_eV": -4.94, "lower_mark_eV": -5.0, "upper_mark_eV": -4.8}, "Cu 3d": {"electrons_per_atom": 9.7, "centre_eV": -1.78, "lower_mark_eV": -3.5, "upper_mark_eV": -0.5}, "S 3p": {"electrons_per_atom": 4.8, "centre_eV": -2.85, "lower_mark_eV": -4.4, "upper_mark_eV": -1.0}}, "shares_within_0.3_eV_of_the_valence_band_top_percent": {"S 3p": 46, "Cu 3d": 45, "Gd 5d": 3, "Gd 4f": 2, "the rest": 4}, "shares_within_0.3_eV_of_the_conduction_band_bottom_percent": {"Gd 5d": 70, "Gd 4f": 10, "S 3p": 9, "Cu 3d": 1, "the rest": 10}, "shares_of_the_highest_filled_state_percent": {"S 3p": 49, "Cu 3d": 41, "Gd 5d": 2, "Gd 4f": 2, "the rest": 6}, "shares_of_the_lowest_empty_state_percent": {"Gd 5d": 72, "S 3p": 9, "Gd 4f": 4, "Cu 3d": 3, "the rest": 13}}, "structure": {"cell": {"a": 4.013, "b": 14.076, "c": 13.833}, "sites": [["Cs", "4c", 0, 0.1043, 0.25], ["Gd", "8f", 0, 0.3658, 0.0603], ["Cu", "4c", 0, 0.8308, 0.25], ["S", "4a", 0, 0, 0], ["S", "4c", 0, 0.4163, 0.25], ["S", "8f", 0, 0.2572, 0.6077]], "relaxed_in": "r²SCAN+rVV10", "starting_structure": "a calculated one, made by putting other elements into a structure from the Materials Project or the Crystallography Open Database and relaxing it with the learned potential PET-OMat"}, "ground_state": {"method": "r²SCAN+rVV10", "program": "our DFT code", "energy_above_hull_meV_per_atom": 0, "magnetic_order": "antiferromagnetic"}, "notes_on_the_results": {"notes": ["Part of Gd 5d lies far down, among the s bands, which pull its lower mark down to −12.4 eV, and can pull its centre too, which comes out at −4.08 eV, so neither is given as a value.", "The highest energy at which Cs 5p holds most of the states is −7.58 eV, and the next band begins 2.30 eV above that."]}, "run_times": {"this_property": ["Our DFT code, r²SCAN+rVV10 single point with density of states (16 atoms, 147 k-points, 784-point k-mesh for the density of states, spin-polarised): 8.3 min on 16 vCPUs (Intel Xeon)."]}}